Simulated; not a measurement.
{"step": "Nb(N(CH3)2)3* → Nb(N(CH3)2)2* + N(CH3)2*", "face": "NbSi₂(10-12)", "about": "Part of a network of reactions for the thermal atomic layer deposition of NbSi2 on itself. The slab was cut from the crystal at rev-vdW-DF2's lattice (a = 4.810, c = 6.607 Å), and is 7.6 Å thick, with its lowest 52% of atoms held and Si outermost. In rev-vdW-DF2 it had the lowest surface energy, by only 1 to 3%, of 24 endings of 6 low-index faces that aren't polar, each in its smallest cell, at chemical potentials midway between those of the film's equilibria with its two neighbouring solids. In rev-vdW-DF2's tests of this slab with Cl, CO and an adatom, a finer k-mesh than the energies' moved an energy of adsorption by up to 0.006 eV (0.5%), a wider cell (where the site was the same) by 0.01 eV (1.0%), and more held layers by 0.03 eV (2.5%), where the percentages are of those energies' mean size.", "method": "Plane-wave PAW DFT in our DFT code. rev-vdW-DF2 made the structures and vibrations, from starts that learned potentials proposed, and r²SCAN+rVV10, optB88-vdW and RPBE are single points on those structures. optB88-vdW is close kin to rev-vdW-DF2, so their agreement shows little, and RPBE has no dispersion, so it binds large fragments too weakly. A star marks what is adsorbed. Each fragment is alone in its cell on a clean face, where a film that grows is crowded and rough. Energies are electronic, with no zero-point energy unless they say so. The slab is Nb36Si80, with its lowest 60 atoms held, in a cell of 2.05 nm² by 25 Å, with a dipole correction. Its k-mesh is 2×2 shifted for structures and 2×2 shifted for energies, which are extrapolated from a Gaussian smearing of 0.2 eV. Each energy had a search for lower electronic states. rev-vdW-DF2's also tested for a magnet, and the other methods have spin only where it found one. Wavenumbers are with the slab held still, so by the reduced mass the stretch of a bond to one of its atoms is too low, by up to about half where that atom is much the lighter. Reactants and products are each at their lowest found, and apart, from runs that aren't among those timed here. Atoms count as bonded within 1.22 times the sum of their covalent radii plus 0.1 Å, and hollows of different stacking aren't told apart.", "search": "The learned potential PET-MAD began 18 scans and 40 guesses with the bonds half made, and refined the lowest, which it also tried at 24 other places. Another learned potential climbed from 32 copies of the lowest tops. DFT tried 4 of the lowest paths, and a lower one may exist. Moves between sites and conformers are taken to be faster than the step. One calculator jumped between all these structures, which is the likely cause of any warning on its trajectory's energy.", "known_errors": ["Against 15 barriers of small molecules on Ru, Rh, Ir and NiAl, derived from measurements (three are those of functionals that match molecular beams, one of them RPBE), the mean absolute error was 0.41 eV (46% of the mean size) in rev-vdW-DF2, 0.50 (55%) in r²SCAN+rVV10, 0.35 (39%) in optB88-vdW and 0.16 (18%) in RPBE. On average rev-vdW-DF2 put the 7 from the gas 0.56 eV (77%) too low, the 5 splittings on the surface 0.29 eV (31%) too low and the 3 recombinations 0.28 eV (22%) too high. In rev-vdW-DF2, 29 differences between them of over 0.2 eV (0.87 on average) were 58% off, and 86% had the right sign. So rev-vdW-DF2 missed our pass mark (0.2 eV and 25%, with differences under 50% off and 85% right in sign). RPBE met it. Trends between faces are barely tested. No measured case had a halogen, a precursor or a large ligand, or was on Mo or a silicide.", "In all 26 whole reactions that were checked against tabulated enthalpies (of metal halides, carbonyls and RuO₄), all four methods put the way from the gaseous precursor to the film too far uphill, by a mean 1.6 to 1.9 eV a molecule (47% to 57% of the mean size). Their spread doesn't show this error, and how it's shared among the steps is unknown.", "A random 162 steps were searched again on PET-MAD alone, about three times as hard and from another seed. In rev-vdW-DF2 its top was over 0.1 eV lower (about 14% of a typical barrier) in 24, and that much higher in 11. Only 10 of the lower ones were converged saddles that lead to the products, and those were at most 0.5 eV lower.", "As a test of the program alone, VASP made r²SCAN+rVV10 single points on the same structures for 1099 steps of smaller fragments without spin. Its barriers differed from our DFT code's by a mean 0.004 eV (0.6% of their mean size), and by at most 0.03."], "outcome": "The top is a saddle that was converged on DFT's forces, with a negative curvature along its mode. DFT relaxations from its two sides gave the structures before and after it. Those could stop at 0.05 eV/Å, so either may be a shelf and no true minimum.", "top_above_the_reactants_eV": {"r²SCAN+rVV10": 0.99, "optB88-vdW": 0.99, "RPBE": 1.14}, "reaction_energy_eV": {"rev-vdW-DF2": -0.46, "r²SCAN+rVV10": -0.51, "optB88-vdW": -0.39, "RPBE": -0.35, "range": "0.16 eV, 37% of their mean size (0.12 eV without RPBE)", "signs": "agree"}, "rates": {"about": "By transition-state theory, at kT/h over the highest in free energy of the top and the two sides, with no tunnelling, diffusion or count of equivalent paths. Where two fragments meet, a constant is per site, and is to be multiplied by both coverages. The adsorbate's atoms vibrate harmonically on a rigid slab, with imaginary modes and those under 50 cm⁻¹ raised to that, which understates the entropy of what is loosely bound.", "°C": [200, 300, 400], "forward": {"rev-vdW-DF2_zero_point_change_to_the_top_eV": -0.07, "rev-vdW-DF2_prefactor_over_the_top_at_300_°C_per_s": "7.5e+12", "log10_rate_constant_per_s": {"rev-vdW-DF2": [2.8, 4.6, 5.8], "r²SCAN+rVV10": [3.0, 4.7, 6.0], "optB88-vdW": [2.9, 4.7, 6.0], "RPBE": [1.4, 3.4, 4.8], "range": [1.6, 1.3, 1.2], "range_without_RPBE": [0.2, 0.1, 0.2]}}, "backward": {"rev-vdW-DF2_zero_point_change_to_the_top_eV": -0.09, "rev-vdW-DF2_prefactor_over_the_top_at_300_°C_per_s": "4.3e+13", "log10_rate_constant_per_s": {"rev-vdW-DF2": [-1.2, 1.4, 3.3], "r²SCAN+rVV10": [-1.5, 1.2, 3.1], "optB88-vdW": [-0.3, 2.2, 3.9], "RPBE": [-1.4, 1.3, 3.2], "range": [1.2, 1.0, 0.8], "range_without_RPBE": [1.2, 1.0, 0.8]}}}, "in_rev-vdW-DF2": {"apart": {"Nb(N(CH3)2)3*": "Nb to 2 Nb and 5 Si; N to 1 Si (×2)", "Nb(N(CH3)2)2*": "Nb to 2 Nb and 5 Si; N to 1 Si (×2)", "N(CH3)2*": "N to 1 Nb and 1 Si"}, "along_the_path": {"before": {"eV_against_the_top_on_the_structures_mesh": -0.43, "parting_Nb1–N15_Å": 2.48, "bonded": "Nb to 2 Nb and 4 Si; N to 1 Nb; N to 1 Si"}, "top": {"eV_against_the_top_on_the_structures_mesh": 0.0, "parting_Nb1–N15_Å": 3.99, "bonded": "Nb to 2 Nb and 4 Si; N to 1 Nb; N to 1 Si"}, "after": {"eV_against_the_top_on_the_structures_mesh": -0.12, "parting_Nb1–N15_Å": 4.25, "bonded": "Nb to 2 Nb and 4 Si; N to 1 Nb; N to 2 Si"}}, "at_the_top": {"bonds_to_the_slab_Å": {"Nb1–Si(s)": [2.5, 2.6, 2.82, 2.82], "Nb1–Nb(s)": [3.05, 3.2], "N6–Nb(s)": [2.29], "N15–Si(s)": [1.85]}, "own_bonds_Å": {"Nb1–N6": 2.23, "C2–N6": 1.48, "N6–C7": 1.49, "C11–N15": 1.46, "N15–C16": 1.47, "Nb1–C20": 2.7, "Nb1–N24": 1.99, "C20–N24": 1.45, "N24–C25": 1.44}, "bader_charge_e": -0.29, "bader_charges_e": {"Nb1": 1.33, "C2": 0.28, "N6": -1.13, "C7": 0.28, "C11": 0.32, "N15": -1.34, "C16": 0.31, "C20": 0.31, "N24": -1.1, "C25": 0.36}, "work_function_eV": {"clean": 4.98, "with_it": 3.96}, "d_band_centre_of_the_bonded_atoms_when_clean_eV": 0.64, "largest_move_of_a_slab_atom_Å": 0.96, "wavenumbers_cm-1": "86i 42 78 79 88 92 107 129 136 146 167 180 188 196 211 214 251 252 263 269 277 283 296 300 321 330 428 480 489 514 880 889 894 998 1023 1039 1044 1059 1059 1079 1097 1103 1109 1130 1158 1184 1207 1232 1367 1376 1378 1388 1397 1399 1405 1414 1417 1419 1422 1424 1429 1434 1437 1445 1447 1466 2775 2871 2873 2878 2884 2887 2893 2911 2920 2924 2934 2943 2948 2971 2987 2990 3012 3017", "structure_Å": "Nb1 0.00 0.00 1.04; C2 -1.27 -2.52 2.28; H3 -0.98 -2.27 3.32; H4 -0.40 -2.97 1.78; H5 -2.08 -3.28 2.34; N6 -1.73 -1.31 1.58; C7 -2.72 -0.66 2.48; H8 -2.23 -0.34 3.42; H9 -3.17 0.22 2.01; H10 -3.52 -1.37 2.72; C11 3.42 2.40 2.34; H12 4.33 2.99 2.56; H13 2.69 3.06 1.85; H14 3.00 2.05 3.30; N15 3.76 1.28 1.46; C16 4.63 0.32 2.13; H17 4.96 -0.46 1.42; H18 5.53 0.83 2.53; H19 4.11 -0.18 2.97; C20 0.90 -0.03 3.58; H21 0.29 -0.40 4.42; H22 1.17 -0.93 2.96; H23 1.86 0.35 3.98; N24 0.20 0.95 2.78; C25 -0.17 2.16 3.48; H26 -0.85 1.94 4.32; H27 0.72 2.67 3.90; H28 -0.67 2.85 2.79; Si(s) -0.12 -0.18 -1.55; Nb(s) 0.66 2.37 -0.76; Nb(s) -2.50 -1.17 -0.57; Si(s) 1.67 -1.66 -0.52; Si(s) 2.57 0.73 0.16; Si(s) -1.77 1.42 -0.02"}}, "notes": ["Whatever has over nine atoms other than H is in a wider cell than the rest. Each energy is taken against its own cell's clean slab."], "notes_on_the_results": {"doubts": ["The top moves an atom of the slab by 0.96 Å, so it doesn't simply lie on the face as that was cut."]}, "run_times": ["a search for a fragment's poses with the learned potential PET-MAD (144 atoms): 1,359 s on 16 vCPUs (AMD EPYC).", "a search for a step's saddles with the learned potential PET-MAD (144 atoms): 1,341 s on 16 vCPUs (AMD EPYC).", "rev-vdW-DF2 search for a saddle and its ends in our DFT code, with the learned potential PET-MAD choosing the steps, 2 runs (144 atoms): 1,563 to 5,635 s each on 16 vCPUs (AMD EPYC, Intel Xeon).", "rev-vdW-DF2 relaxation of a slab in our DFT code (116 atoms): 73 s on 16 vCPUs (AMD EPYC).", "rev-vdW-DF2 single point on a slab in our DFT code, with a search for lower electronic states, 3 runs (116 to 144 atoms): 48 to 345 s each on 16 vCPUs (AMD EPYC).", "r²SCAN+rVV10 single point on a slab in our DFT code, with a search for lower electronic states, 2 runs (116 to 144 atoms): 131 to 156 s each on 16 vCPUs (AMD EPYC).", "optB88-vdW single point on a slab in our DFT code, with a search for lower electronic states, 2 runs (116 to 144 atoms): 54 to 140 s each on 16 vCPUs (AMD EPYC, Intel Xeon).", "RPBE single point on a slab in our DFT code, with a search for lower electronic states, 2 runs (116 to 144 atoms): 42 to 43 s each on 16 vCPUs (AMD EPYC).", "searches for saddles and their ends with a learned potential, and not DFT (144 atoms): 26 s on one shared H100.", "rev-vdW-DF2 force constants of an adsorbate by finite differences in our DFT code, 5 runs (144 atoms): 757 to 1,922 s each on 16 vCPUs (AMD EPYC, Intel Xeon)."]}